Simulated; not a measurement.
{"formula": "YMg3Co", "space_group": "P2_1/m", "property": "orbital make-up of the electronic states", "method": {"name": "r²SCAN, with Löwdin's projections of the states", "program": "our DFT code", "known_error": "In our tests on 61 crystals, our DFT code and VASP agreed within 0.05 eV on a centre and 1 point on a share nine times in ten, but another choice of orbitals often changes a share by 10 to 60% of itself, and typically moves a centre by 0.1 eV, or by 0.3 for an early metal's d and 0.7 for a metal's p."}, "notes": ["Our DFT code projects the states on free atoms' orbitals, made orthogonal by Löwdin's method, and our own script averages over energy, so counts and shares are approximate.", "A shell's centre is the mean energy of the middle 80% of its filled states, over all its element's atoms, and its marks are the means around their 10% and 90% points. Its count includes its share of the bonds, so a formally empty shell has one too.", "Energies are from the Fermi level, and states are counted down to −12 eV, or −17 for Y 4d. A shell may have gaps between its marks, so its centre is a mean and needn't be a level. Weight in a distant band can pull a mark far out, and the centre too.", "Densities of states are of both spins, and are converged to about 5%, except beside narrow peaks and in dips. Those at the Fermi level are averaged over about 0.1 eV, so beside a steep edge they take in its tail.", "The d shell of Y is wide enough to take in part of the neighbours' states, so its weight in the filled states and at the Fermi level can be too high.", "The remaining notes are on the crystal's structure and ground state.", "r²SCAN puts the magnetic metals Cr, Fe and Co too low in energy beside many of their compounds, so one that has been made can seem unstable, most of all where that element is among its competing phases.", "r²SCAN can give a metal moments that are too large, or that the real one lacks, and can choose the wrong order."], "caution": "Some of these results are doubtful; see the notes after them.", "structure": {"cell": {"a": 5.232, "b": 5.844, "c": 7.256, "beta": 105.1}, "sites": [["Y", "2e", 0.1126, 0.25, 0.4104], ["Mg", "2e", 1.0051, 0.25, 0.8931], ["Mg", "4f", 0.4778, 0.5028, 0.7889], ["Co", "2e", 0.6663, 0.25, 0.5399]], "relaxed_in": "r²SCAN", "starting_structure": "a calculated one from the Alexandria database"}, "values": {"filled_shells": {"Y 4d": {"electrons_per_atom": 2.6, "centre_eV": -1.62, "lower_mark_eV": -3.5, "upper_mark_eV": -0.3}, "Co 3d": {"electrons_per_atom": 8.0, "centre_eV": -1.64, "lower_mark_eV": -2.6, "upper_mark_eV": -0.5}}, "states_at_the_fermi_level_per_eV_per_atom": 0.56, "mean_states_per_eV_per_atom_in_ranges_from_the_fermi_level": {"−1.5 to 0 eV": 0.93, "−0.3 to 0 eV": 0.66, "0 to 0.3 eV": 0.5, "0 to 1.5 eV": 0.57}, "shares_at_the_fermi_level_percent": {"Co 3d": 33, "Y 4d": 26, "the rest": 41}, "states_at_the_fermi_level_per_eV_per_atom_of_its_element": {"Y 4d": 0.73, "Co 3d": 0.93}}, "ground_state": {"method": "r²SCAN", "program": "our DFT code", "energy_above_hull_meV_per_atom": 111, "magnetic_order": "antiferromagnetic"}, "notes_on_the_results": {"notes": ["Within 1.5 eV of the Fermi level the density of states, per eV and atom and averaged over about 0.1 eV, is highest (1.36) at −1.15 eV. It stays above half of that from −2.73 to −0.18 eV, which reaches beyond those 1.5 eV. Within 1.5 eV of the Fermi level it is lowest (0.45) at +0.25 eV.", "The rest of the states lies in shells that aren't named, such as most elements' outer s, or in no orbital, as between the atoms. At the Fermi level it is so large that the named shells are a poor description. Most metals' empty p shells aren't projected on, so their neighbours' counts and shares take in part of that weight."]}, "run_times": {"this_property": ["Our DFT code, r²SCAN single point with density of states (20 atoms, 126 k-points, 715-point k-mesh for the density of states, spin-polarised): 2.1 min on 16 vCPUs (AMD EPYC)."]}}